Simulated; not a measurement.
{"material": "amorphous SiO₂/largely crystalline HfO₂ with an oxide layer of Sm, at 10.9×10¹⁴ cations/cm²", "family": "thinner and thicker dipole layers between amorphous silica and largely crystalline hafnia", "design": {"dopant": "Sm", "codopant": null, "share": 50, "cations": 12}, "added_cations_1e14_per_cm2": {"Sm": 10.88}, "method": "Learned potentials made this structure. NEP89 quenched the two films, and PET-MAD relaxed them, and then, with every mass set to 25 u, melted the middle of the stack at 5000 K, held it at 3200 K for 4.5 ps, cooled it to 1400 K in 9 ps and then to 100 K, and relaxed it. r²SCAN in our DFT code at 500 eV (PAW, Γ point, dipole correction) then relaxed it for up to 12 steps, towards 0.12 eV/Å. Atoms tagged 0 stayed where the potentials put them, and those tagged 2 moved as one body. The undoped stacks' and crystalline oxides' values were calculated beforehand in our DFT code, with the same PAW files. A threshold shift is the vacuum step of a blank, which is the same stack with a layer of HfO₂, less this stack's. The learned potential is poor for open 4f shells, so it melted Y in place of Sm, and only the DFT relaxation tells the two apart. There Sm is trivalent, with its 4f electrons held in the core, so their levels are left out of the gap. The blank's layer has as many cations as this one. What HSE06 adds to the blank is taken from a blank with eight. No cell was tested for whether bonds still join the silica to the hafnia.", "check_against_measurements": "At this dose the method failed its check. With La, Al and Y, mean shifts from the blank were 0.37 V off, where predicting no shift gives 0.29, though the three came out in the measured order. From the stack with no layer, which wasn't the check's zero, they were 0.20 V off. The measured values were interpolated or scaled from other doses, and the other elements and quantities are unchecked at this one. No measured shift was compared for Sm.", "limits": "There is no silicon channel, gate metal or fixed charge, and the layer was put at the interface by hand. The potentials have no explicit long-range electrostatics. PET-MAD's energies favour large dipoles more than r²SCAN's do, so it probably exaggerates differences between layers. The slab's free faces can set its gap. The melt's height is fixed by an assumed volume for each oxide, which the added thickness mostly repeats.", "note": "This is one small glass. Its step scatters from glass to glass by 0.6 to 1.2 V, depending on the layer, so only the mean of many is a prediction. A state's shares are as our DFT code divides it among the atoms, and another division would give other shares.", "caution": "Some of these results are doubtful; see the notes after them.", "zero_of_the_shifts": "The blank only adds HfO₂ to HfO₂, which should shift nothing, yet its vacuum step lies 0.41 ± 0.05 V from that of the stack with no layer, for an unknown cause. So the zero of these shifts is unsure by about that much, and those from the blank were mostly more negative than the measured ones.", "threshold_shift_of_all_cells_V": {"mean": -0.687, "standard_error": 0.083, "cells": 125, "mean_from_the_stack_with_no_layer": -0.275}, "r2SCAN": {"vacuum_step_hafnia_less_silica_eV": -1.389, "slab_gap_eV": 3.737, "highest_filled_state_shares": {"O": 0.95, "Si": 0.0, "Hf": 0.0, "Sm": 0.04}, "lowest_empty_state_shares": {"O": 0.4, "Si": 0.0, "Hf": 0.6, "Sm": 0.0}, "threshold_shift_V": -1.158, "largest_force_left_eV_per_angstrom": 0.184, "dopants": {"Sm": {"effective_coordination_number": 5.3, "oxygen_bond_angstrom": 2.321, "share_of_its_oxygens_on_Si": 0.36, "share_of_its_oxygens_on_Hf": 0.42}}, "Si_O_Si_bridges": 42, "oxygens_on_one_Si": 12, "O_O_bonds": 0}, "structure_from_the_learned_potentials": {"cell_angstrom": [10.5, 10.5, 31.0], "elements": "O O Si O O O O Si Si O O Si O O O Si O O Si Si Si O O Si O O O Si O O Si Si O O O O O Si Si O O O Si Si O O Si O O Si O O O O O O O O O Si O Si Si O O O O Si Si O O Si Hf O O O Hf Hf O O O Hf O Hf O Hf Hf O O Hf Hf O O O O Hf O O O O Hf Hf O Hf Hf O O O O O O O O O Hf Hf Hf Hf O O O O O Hf O O Hf O O O O Hf O O O Hf Hf O O O Hf O O O O O Sm O Sm Sm Sm O O Sm Sm Sm O Sm Sm O O Sm O O O O Sm O O O O Sm O O", "tags": "100010111010110001101101111100110011101101010001000101011110010100001000112212121111212222222122211212122112112211121222122111111112122211221221111111111111111111111111111111", "positions_angstrom": [[9.903, 2.85, 10.711], [0.514, 7.755, 8.159], [7.578, 5.099, 6.197], [5.448, 2.96, 7.552], [10.101, 0.213, 11.268], [6.96, 9.418, 5.98], [3.591, 7.859, 15.158], [9.622, 3.692, 12.113], [2.591, 0.559, 9.555], [1.35, 4.02, 5.613], [4.211, 0.016, 15.532], [0.034, 3.964, 6.597], [1.281, 1.506, 9.659], [4.216, 9.431, 13.058], [3.249, 5.728, 5.843], [6.077, 6.374, 8.451], [7.47, 6.648, 5.624], [9.893, 6.288, 9.904], [10.23, 1.355, 10.12], [3.808, 7.034, 6.607], [6.677, 2.729, 12.033], [8.162, 3.165, 12.527], [5.039, 7.69, 5.779], [10.095, 3.142, 18.397], [9.404, 8.088, 11.756], [7.785, 9.851, 10.496], [6.826, 1.917, 10.605], [5.056, 5.017, 10.802], [6.71, 7.757, 7.884], [0.316, 5.029, 7.789], [6.635, 0.381, 9.994], [4.458, 9.144, 14.663], [4.504, 6.445, 7.981], [2.979, 3.756, 7.684], [0.041, 3.113, 13.31], [2.784, 0.1, 11.097], [9.538, 5.317, 12.184], [4.164, 3.02, 8.508], [10.119, 6.673, 11.469], [9.133, 2.972, 15.609], [4.05, 3.232, 5.36], [2.014, 6.052, 9.491], [5.555, 2.891, 5.945], [8.876, 9.648, 11.705], [9.461, 0.794, 8.791], [3.743, 1.508, 8.917], [9.966, 0.881, 7.262], [5.282, 10.407, 10.78], [0.534, 10.145, 6.949], [2.902, 4.169, 6.093], [2.411, 9.718, 8.689], [6.076, 6.029, 10.028], [6.595, 4.036, 5.433], [1.893, 4.22, 11.427], [0.008, 2.388, 6.985], [9.242, 10.486, 15.85], [5.835, 4.136, 11.92], [3.856, 5.92, 11.424], [5.973, 8.548, 14.832], [0.559, 6.25, 8.8], [9.084, 4.483, 6.032], [4.182, 0.111, 11.972], [1.488, 8.949, 7.603], [4.458, 3.895, 9.812], [8.576, 0.774, 6.452], [6.12, 1.372, 5.77], [6.996, 5.216, 7.733], [7.029, 0.372, 6.706], [2.263, 5.724, 11.076], [2.605, 8.134, 6.717], [6.599, 0.377, 8.331], [6.583, 7.89, 6.26], [7.217, 1.747, 20.155], [5.885, 7.497, 20.407], [6.566, 5.461, 25.631], [1.647, 0.213, 23.825], [4.357, 3.795, 21.472], [2.758, 8.96, 24.107], [0.238, 5.392, 21.667], [9.424, 3.711, 23.627], [9.519, 4.48, 17.716], [1.711, 1.938, 20.251], [8.317, 1.904, 21.994], [9.505, 3.691, 21.569], [4.124, 1.963, 25.596], [9.641, 7.196, 21.444], [0.172, 0.21, 25.213], [4.177, 0.214, 23.631], [9.373, 1.962, 25.587], [2.761, 1.963, 24.116], [8.008, 5.46, 24.104], [9.371, 5.466, 25.583], [6.568, 8.956, 25.632], [3.44, 9.014, 21.82], [1.315, 1.961, 25.64], [5.423, 0.207, 25.216], [4.175, 3.71, 23.632], [8.308, 8.849, 21.882], [3.928, 2.608, 17.073], [6.894, 3.708, 23.825], [4.279, 7.111, 21.509], [5.422, 7.208, 25.21], [0.53, 6.154, 16.02], [5.422, 3.709, 25.217], [8.01, 1.96, 24.109], [3.037, 7.026, 19.936], [2.955, 5.432, 21.913], [1.645, 3.711, 23.826], [0.316, 1.969, 21.722], [5.527, 5.425, 21.975], [9.422, 7.21, 23.62], [6.894, 0.209, 23.822], [8.254, 5.527, 22.027], [2.513, 3.216, 14.549], [1.656, 5.482, 20.14], [0.17, 3.711, 25.215], [7.297, 8.913, 19.615], [2.758, 5.462, 24.11], [1.314, 5.463, 25.634], [9.426, 0.214, 23.625], [6.648, 1.246, 15.998], [4.172, 7.208, 23.626], [6.567, 1.957, 25.636], [4.39, 0.395, 21.469], [3.006, 1.983, 21.939], [0.597, 0.281, 19.869], [9.747, 0.092, 21.537], [6.154, 2.104, 18.563], [3.269, 0.51, 19.754], [6.171, 9.384, 18.021], [0.368, 8.86, 21.624], [0.169, 7.21, 25.207], [8.285, 6.932, 19.802], [1.641, 7.211, 23.815], [4.124, 8.958, 25.582], [8.008, 8.959, 24.102], [3.9, 4.303, 18.067], [5.936, 4.148, 15.618], [6.892, 7.21, 23.814], [1.316, 8.957, 25.632], [6.875, 5.578, 20.479], [9.374, 8.961, 25.577], [4.123, 5.463, 25.587], [2.94, 3.626, 19.945], [0.851, 2.286, 17.804], [1.412, 8.912, 17.75], [8.313, 1.387, 14.358], [0.273, 3.63, 19.847], [0.552, 3.963, 15.514], [7.407, 3.126, 16.92], [7.502, 9.237, 16.246], [4.306, 5.989, 17.105], [8.45, 0.104, 20.008], [10.263, 0.061, 17.685], [9.485, 6.72, 17.614], [2.041, 2.522, 12.602], [3.972, 1.525, 12.734], [5.733, 6.347, 15.564], [2.331, 7.123, 16.766], [2.051, 5.164, 18.133], [8.822, 8.873, 18.105], [4.663, 2.324, 14.861], [5.277, 4.588, 19.596], [6.022, 10.378, 20.519], [6.31, 1.881, 13.335], [8.359, 10.106, 13.117], [4.842, 0.64, 17.666], [1.217, 6.754, 11.828], [0.388, 7.01, 19.681], [5.553, 2.198, 21.408], [7.914, 3.79, 20.238], [1.817, 8.902, 19.905], [8.89, 2.065, 18.535], [7.617, 6.914, 16.485]]}, "structure_after_r2SCAN": {"cell_angstrom": [10.5, 10.5, 31.0], "elements": "O O Si O O O O Si Si O O Si O O O Si O O Si Si Si O O Si O O O Si O O Si Si O O O O O Si Si O O O Si Si O O Si O O Si O O O O O O O O O Si O Si Si O O O O Si Si O O Si Hf O O O Hf Hf O O O Hf O Hf O Hf Hf O O Hf Hf O O O O Hf O O O O Hf Hf O Hf Hf O O O O O O O O O Hf Hf Hf Hf O O O O O Hf O O Hf O O O O Hf O O O Hf Hf O O O Hf O O O O O Sm O Sm Sm Sm O O Sm Sm Sm O Sm Sm O O Sm O O O O Sm O O O O Sm O O", "tags": "100010111010110001101101111100110011101101010001000101011110010100001000112212121111212222222122211212122112112211121222122111111112122211221221111111111111111111111111111111", "positions_angstrom": [[9.935, 2.904, 10.62], [0.514, 7.755, 8.159], [7.578, 5.099, 6.197], [5.448, 2.96, 7.552], [10.037, 0.313, 11.344], [6.96, 9.418, 5.98], [3.86, 7.664, 15.036], [9.691, 3.724, 12.047], [2.606, 0.545, 9.552], [1.35, 4.02, 5.613], [4.397, -0.168, 15.493], [0.034, 3.964, 6.597], [1.286, 1.472, 9.705], [4.267, 9.356, 12.988], [3.249, 5.728, 5.843], [6.077, 6.374, 8.451], [7.47, 6.648, 5.624], [9.919, 6.262, 9.927], [10.214, 1.375, 10.119], [3.808, 7.034, 6.607], [6.727, 2.727, 11.961], [8.168, 3.338, 12.357], [5.039, 7.69, 5.779], [10.297, 3.095, 18.406], [9.482, 8.105, 11.715], [7.82, 9.849, 10.518], [6.839, 1.903, 10.539], [5.058, 4.998, 10.8], [6.71, 7.757, 7.884], [0.316, 5.029, 7.789], [6.67, 0.356, 9.974], [4.65, 9.011, 14.556], [4.504, 6.445, 7.981], [2.979, 3.756, 7.684], [0.005, 2.956, 13.223], [2.819, 0.072, 11.089], [9.695, 5.342, 12.243], [4.164, 3.02, 8.508], [10.197, 6.692, 11.474], [9.279, 3.017, 15.644], [4.05, 3.232, 5.36], [2.026, 6.04, 9.468], [5.555, 2.891, 5.945], [8.882, 9.63, 11.749], [9.461, 0.794, 8.791], [3.743, 1.508, 8.917], [9.966, 0.881, 7.262], [5.309, 10.315, 10.68], [0.534, 10.145, 6.949], [2.902, 4.169, 6.093], [2.411, 9.718, 8.689], [6.083, 6.003, 10.025], [6.595, 4.036, 5.433], [1.85, 4.246, 11.441], [0.008, 2.388, 6.985], [9.6, 10.531, 15.698], [5.784, 4.077, 11.918], [3.869, 5.91, 11.413], [6.183, 8.484, 14.607], [0.559, 6.25, 8.8], [9.084, 4.483, 6.032], [4.263, 0.031, 11.903], [1.488, 8.949, 7.603], [4.439, 3.892, 9.809], [8.576, 0.774, 6.452], [6.12, 1.372, 5.77], [6.996, 5.216, 7.733], [7.029, 0.372, 6.706], [2.283, 5.729, 11.056], [2.605, 8.134, 6.717], [6.599, 0.377, 8.331], [6.583, 7.89, 6.26], [7.562, 1.622, 20.169], [6.224, 7.381, 20.427], [6.966, 5.346, 25.688], [2.046, 0.098, 23.882], [4.738, 3.693, 21.529], [3.158, 8.845, 24.164], [0.584, 5.262, 21.678], [9.823, 3.597, 23.683], [9.588, 4.449, 17.919], [2.051, 1.864, 20.462], [8.681, 1.757, 22.024], [9.851, 3.584, 21.618], [4.523, 1.848, 25.652], [9.982, 7.123, 21.486], [0.571, 0.095, 25.269], [4.576, 0.099, 23.688], [9.772, 1.848, 25.643], [3.16, 1.848, 24.173], [8.407, 5.346, 24.16], [9.77, 5.351, 25.639], [6.967, 8.841, 25.688], [3.833, 8.896, 21.883], [1.714, 1.846, 25.696], [5.822, 0.093, 25.273], [4.574, 3.595, 23.689], [8.682, 8.75, 21.988], [4.219, 2.573, 17.09], [7.293, 3.594, 23.881], [4.645, 6.998, 21.554], [5.821, 7.093, 25.266], [0.833, 6.084, 16.041], [5.821, 3.594, 25.274], [8.409, 1.845, 24.166], [3.414, 6.887, 19.966], [3.329, 5.325, 21.969], [2.044, 3.596, 23.883], [0.685, 1.901, 21.901], [5.908, 5.315, 22.018], [9.821, 7.095, 23.677], [7.294, 0.095, 23.879], [8.62, 5.442, 22.065], [2.629, 3.015, 14.427], [1.996, 5.404, 20.184], [0.569, 3.596, 25.272], [7.577, 8.81, 19.528], [3.157, 5.348, 24.166], [1.713, 5.349, 25.69], [9.825, 0.1, 23.681], [6.866, 1.13, 15.975], [4.572, 7.094, 23.682], [6.966, 1.842, 25.692], [4.777, 0.288, 21.532], [3.397, 1.883, 22.043], [0.903, 0.307, 19.926], [10.054, -0.001, 21.582], [6.409, 1.932, 18.641], [3.592, 0.44, 19.868], [6.432, 9.202, 17.964], [0.702, 8.791, 21.672], [0.568, 7.096, 25.264], [8.619, 6.887, 19.836], [2.04, 7.096, 23.872], [4.524, 8.844, 25.638], [8.407, 8.845, 24.158], [4.19, 4.204, 18.146], [6.172, 3.995, 15.374], [7.291, 7.095, 23.871], [1.715, 8.843, 25.688], [7.24, 5.482, 20.523], [9.773, 8.847, 25.634], [4.522, 5.349, 25.644], [3.268, 3.527, 20.034], [0.947, 2.421, 17.476], [1.812, 8.926, 17.748], [8.615, 1.474, 14.2], [0.593, 3.421, 19.851], [0.816, 3.848, 15.551], [7.532, 3.103, 16.94], [7.765, 9.263, 16.015], [4.661, 5.798, 17.095], [8.764, -0.056, 20.043], [10.608, 0.056, 17.597], [9.737, 6.679, 17.557], [2.087, 2.35, 12.437], [4.16, 1.476, 12.599], [5.991, 6.226, 15.364], [2.664, 7.041, 16.802], [2.345, 5.047, 18.186], [9.085, 8.862, 18.011], [4.843, 2.195, 14.784], [5.635, 4.48, 19.632], [6.333, 10.238, 20.502], [6.52, 1.787, 13.225], [8.383, 9.929, 13.208], [5.04, 0.466, 17.706], [1.296, 6.821, 11.79], [0.744, 6.937, 19.744], [5.913, 2.076, 21.461], [8.227, 3.66, 20.338], [2.192, 8.862, 19.961], [9.166, 1.944, 18.591], [7.862, 6.837, 16.36]]}, "notes_on_the_results": {"known_limit": "Where our DFT code holds a lanthanide's 4f shell in the core, it uses pslibrary's PAW files with an added f projector. That projector was set by agreement with VASP, so a repeat in VASP isn't wholly independent. "}, "run_times": ["melt and quench of 2 cells with the learned potential PET-MAD, 64 runs (174 atoms): 2,109 to 6,602 s each on 4 vCPUs (AMD EPYC, Intel Xeon).", "r²SCAN relaxation in our DFT code, 126 runs (174 atoms): 210 to 1,578 s each on 16 vCPUs (AMD EPYC, Intel Xeon).", "HSE06 single point in our DFT code, 4 runs (174 atoms): 785 to 1,140 s each on 16 vCPUs (AMD EPYC, Intel Xeon)."]}